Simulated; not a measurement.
{"step": "CH3CH2I* → CH2CH2I* + H*", "face": "Rh(111)", "about": "Part of a network of reactions for the thermal atomic layer deposition of Rh on itself. The slab was cut from the crystal at rev-vdW-DF2's lattice (a = 3.811 Å), and is 6.6 Å thick, with its lowest 50% of atoms held. In rev-vdW-DF2's tests of this slab with Cl, CO and an adatom, a finer k-mesh than the energies' moved an energy of adsorption by up to 0.01 eV (0.6%), a wider cell (where the site was the same) by 0.04 eV (2.1%), and more held layers by 0.06 eV (3.0%), where the percentages are of those energies' mean size. The clean slab has no moment in rev-vdW-DF2, but r²SCAN+rVV10 has a magnetic state that is 3 meV an atom lower, which isn't used.", "method": "Plane-wave PAW DFT in our DFT code. rev-vdW-DF2 made the structures and vibrations, from starts that learned potentials proposed, and r²SCAN+rVV10, optB88-vdW and RPBE are single points on those structures. optB88-vdW is close kin to rev-vdW-DF2, so their agreement shows little, and RPBE has no dispersion, so it binds large fragments too weakly. A star marks what is adsorbed. Each fragment is alone in its cell on a clean face, where a film that grows is crowded and rough. Energies are electronic, with no zero-point energy unless they say so. The slab is Rh64, with its lowest 32 atoms held, in a cell of 1.01 nm² by 25 Å, with a dipole correction. Its k-mesh is 2×2 shifted for structures and 3×3 shifted for energies, which are extrapolated from a Gaussian smearing of 0.2 eV. Each energy had a search for lower electronic states. rev-vdW-DF2's also tested for a magnet, and the other methods have spin only where it found one. Wavenumbers are with the slab held still, so by the reduced mass the stretch of a bond to one of its atoms is too low, by up to about half where that atom is much the lighter. Reactants and products are each at their lowest found, and apart, from runs that aren't among those timed here. Free molecules and solids were relaxed in rev-vdW-DF2 too, in cells and meshes of their own, and each method has one cutoff for them and the slab. Atoms count as bonded within 1.22 times the sum of their covalent radii plus 0.1 Å, and hollows of different stacking aren't told apart.", "search": "The learned potential PET-MAD began 18 scans and 40 guesses with the bonds half made, and refined the lowest, which it also tried at 24 other places. Another learned potential climbed from 32 copies of the lowest tops. DFT tried 4 of the lowest paths, and a lower one may exist. Moves between sites and conformers are taken to be faster than the step. One calculator jumped between all these structures, which is the likely cause of any warning on its trajectory's energy.", "known_errors": ["Against 15 barriers of small molecules on Ru, Rh, Ir and NiAl, derived from measurements (three are those of functionals that match molecular beams, one of them RPBE), the mean absolute error was 0.41 eV (46% of the mean size) in rev-vdW-DF2, 0.50 (55%) in r²SCAN+rVV10, 0.35 (39%) in optB88-vdW and 0.16 (18%) in RPBE. On average rev-vdW-DF2 put the 7 from the gas 0.56 eV (77%) too low, the 5 splittings on the surface 0.29 eV (31%) too low and the 3 recombinations 0.28 eV (22%) too high. In rev-vdW-DF2, 29 differences between them of over 0.2 eV (0.87 on average) were 58% off, and 86% had the right sign. So rev-vdW-DF2 missed our pass mark (0.2 eV and 25%, with differences under 50% off and 85% right in sign). RPBE met it. Trends between faces are barely tested. No measured case had a halogen, a precursor or a large ligand, or was on Mo or a silicide.", "A random 162 steps were searched again on PET-MAD alone, about three times as hard and from another seed. In rev-vdW-DF2 its top was over 0.1 eV lower (about 14% of a typical barrier) in 24, and that much higher in 11. Only 10 of the lower ones were converged saddles that lead to the products, and those were at most 0.5 eV lower.", "As a test of the program alone, VASP made r²SCAN+rVV10 single points on the same structures for 1099 steps of smaller fragments without spin. Its barriers differed from our DFT code's by a mean 0.004 eV (0.6% of their mean size), and by at most 0.03."], "outcome": "The top is a saddle that was converged on DFT's forces, with a negative curvature along its mode. DFT relaxations from its two sides gave the structures before and after it. Those could stop at 0.05 eV/Å, so either may be a shelf and no true minimum.", "top_above_the_reactants_eV": {"rev-vdW-DF2": 0.19, "r²SCAN+rVV10": 0.21, "optB88-vdW": 0.2, "RPBE": 0.26, "range": "0.07 eV, 33% of their mean size (0.02 eV without RPBE)"}, "top_above_the_free_molecule_eV": {"rev-vdW-DF2": -1.15, "r²SCAN+rVV10": -1.36, "optB88-vdW": -1.12, "RPBE": -0.06, "range": "1.30 eV, 141% of their mean size (0.24 eV without RPBE)", "signs": "agree"}, "rates": {"about": "By transition-state theory, at kT/h over the highest in free energy of the top and the two sides, with no tunnelling, diffusion or count of equivalent paths. Where two fragments meet, a constant is per site, and is to be multiplied by both coverages. The adsorbate's atoms vibrate harmonically on a rigid slab, with imaginary modes and those under 50 cm⁻¹ raised to that, which understates the entropy of what is loosely bound.", "°C": [200, 300, 400], "forward": {"rev-vdW-DF2_zero_point_change_to_the_top_eV": -0.12, "rev-vdW-DF2_prefactor_over_the_top_at_300_°C_per_s": "4.7e+12", "log10_rate_constant_per_s": {"rev-vdW-DF2": [11.8, 12.0, 12.2], "r²SCAN+rVV10": [11.7, 11.9, 12.0], "optB88-vdW": [11.7, 11.9, 12.1], "RPBE": [11.1, 11.4, 11.7], "range": [0.7, 0.6, 0.5], "range_without_RPBE": [0.1, 0.1, 0.2]}}, "from_the_gas": {"about": "Of an ideal gas that is trapped at every collision, and then either leaves or takes this step, on 15 sites a nm².", "collisions_per_site_and_s_at_10_Pa": [6500.0, 5900.0, 5400.0], "log10_chance_per_collision": {"rev-vdW-DF2": [0.0, 0.0, 0.0], "r²SCAN+rVV10": [0.0, 0.0, 0.0], "optB88-vdW": [0.0, 0.0, 0.0], "RPBE": [-2.3, -2.4, -2.4], "range": [2.3, 2.4, 2.4], "range_without_RPBE": [0.0, 0.0, 0.0]}}}, "in_rev-vdW-DF2": {"apart": {"CH3CH2I*": "I to 3 Rh", "H*": "H to 3 Rh"}, "along_the_path": {"before": {"eV_against_the_top_on_the_structures_mesh": -0.19, "parting_C1–H2_Å": 1.1, "bonded": "I to 3 Rh"}, "top": {"eV_against_the_top_on_the_structures_mesh": 0.0, "parting_C1–H2_Å": 1.2, "bonded": "H to 1 Rh; I to 3 Rh"}, "after": {"eV_against_the_top_on_the_structures_mesh": -0.73, "parting_C1–H2_Å": 2.83, "bonded": "H to 3 Rh; I to 3 Rh"}}, "at_the_top": {"bonds_to_the_slab_Å": {"H2–Rh(s)": [1.89], "I8–Rh(s)": [2.67, 2.67, 2.72]}, "own_bonds_Å": {"C1–H2": 1.2, "C1–H3": 1.1, "C1–H4": 1.1, "C1–C5": 1.44, "C5–H6": 1.09, "C5–H7": 1.09}, "bader_charge_e": 0.13, "bader_charges_e": {"C1": -0.01, "H2": 0.02, "H3": 0.04, "H4": 0.04, "C5": -0.09, "H6": 0.04, "H7": 0.04, "I8": 0.04}, "work_function_eV": {"clean": 5.43, "with_it": 4.5}, "d_band_centre_of_the_bonded_atoms_when_clean_eV": -1.77, "largest_move_of_a_slab_atom_Å": 0.07, "wavenumbers_cm-1": "97i 35 60 63 74 122 188 208 268 594 738 829 918 1042 1127 1166 1278 1401 1447 1863 2977 3048 3058 3153", "structure_Å": "C1 0.00 0.00 3.10; H2 -0.02 -0.25 1.93; H3 -0.88 0.65 3.18; H4 0.94 0.56 3.18; C5 -0.06 -1.20 3.89; H6 0.84 -1.59 4.37; H7 -1.01 -1.54 4.30; I8 -0.04 -3.37 2.19; Rh(s) -0.03 -0.25 0.03; Rh(s) -0.02 -5.01 0.03; Rh(s) -1.43 -2.60 0.04; Rh(s) 1.37 -2.61 0.05"}}, "notes": ["CH2CH2I* has no energy, as it relaxed to C2H4* + I*.", "Past the top further bonds part, to give C2H4* + H* + I*, so the path doesn't end at the equation's products, and any backward rate follows only from detailed balance.", "No barrier was sought between the gas and its adsorbed state."], "run_times": ["a search for a fragment's poses with the learned potential PET-MAD (72 atoms): 374 s on 16 vCPUs (AMD EPYC).", "a search for a step's saddles with the learned potential PET-MAD (72 atoms): 575 s on 16 vCPUs (AMD EPYC).", "rev-vdW-DF2 search for a saddle and its ends in our DFT code, with the learned potential PET-MAD choosing the steps, 2 runs (72 atoms): 759 to 1,741 s each on 16 vCPUs (AMD EPYC).", "rev-vdW-DF2 relaxation of a slab in our DFT code (64 atoms): 27 s on 16 vCPUs (AMD EPYC).", "rev-vdW-DF2 single point on a slab in our DFT code, with a search for lower electronic states, 3 runs (64 to 72 atoms): 18 to 440 s each on 16 vCPUs (AMD EPYC).", "r²SCAN+rVV10 single point on a slab in our DFT code, with a search for lower electronic states, 2 runs (64 to 72 atoms): 101 to 217 s each on 16 vCPUs (AMD EPYC).", "optB88-vdW single point on a slab in our DFT code, with a search for lower electronic states, 2 runs (64 to 72 atoms): 40 to 73 s each on 16 vCPUs (AMD EPYC).", "RPBE single point on a slab in our DFT code, with a search for lower electronic states, 2 runs (64 to 72 atoms): 29 to 65 s each on 16 vCPUs (AMD EPYC).", "searches for saddles and their ends with a learned potential, and not DFT (72 atoms): 24 s on one shared H100.", "rev-vdW-DF2 force constants of an adsorbate by finite differences in our DFT code, 2 runs (72 atoms): 601 to 729 s each on 16 vCPUs (AMD EPYC)."]}